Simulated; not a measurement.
{"formula": "Ge2TeSe", "space_group": "Pm", "property": "Seebeck coefficient against doping and temperature", "of": {"carriers": "electrons"}, "method": {"name": "Boltzmann equation at a constant relaxation time, on HSE06's bands with spin–orbit coupling, as our own script fitted them to its levels and r²SCAN's", "program": "The DFT code and BoltzTraP2 26.3.1", "known_error": "In our tests on five undoped semimetals at 300 K, it had the wrong sign in two, and missed the measured coefficients by 8 to 79 μV/K, while it gave another, Fe₂VAl, a false gap of about 1 eV. In later tests with the DFT code on ScAs and WSi₂, whose bands overlap by over 1 eV, it had the right signs, and missed their small coefficients by up to 7 μV/K. In our tests on 16 doped crystals with gaps under 1 eV in r²SCAN, it missed 66 measured coefficients by 20 μV/K in the median, and nine in ten by under 70."}, "notes": ["BoltzTraP2 interpolated the bands from 630 k-points that symmetry leaves distinct, and misses further points near the edges by about 5 meV.", "The undoped values hang on the gap, and the coefficient above all on the assumption that electrons and holes have the same relaxation time.", "Each mass is that of one parabolic band with as many electrons and the same conductivity or Seebeck coefficient. Those are of the electrons alone, and count the undoped crystal's own among them.", "The values without an axis are for grains of all orientations side by side. In so low a symmetry the axes are the conductivity's principal ones, which are found anew at each doping and temperature.", "While one sign of carrier conducts, the coefficient depends on how the relaxation time changes with energy, and not on its length. The second set of values has scattering in proportion to the density of states, which in doped crystals missed measurements by more, nearly always falling short, and sometimes had the wrong sign.", "Doping only moves the Fermi level in the static crystal's bands, which is crude at 10²¹ per cm³. Phonon drag and polarons are left out, and whether the crystal can be so doped or so heated isn't calculated."], "caution": "Some of these results are doubtful; see the notes after them.", "structure": {"cell": {"a": 4.276, "b": 4.045, "c": 5.91, "beta": 94.32}, "sites": [["Ge", "1a", 0, 0, 0], ["Ge", "1b", 0.4645, 0.5, 0.4688], ["Te", "1a", 0.9223, 0, 0.5162], ["Se", "1b", 0.3965, 0.5, 0.03]], "relaxed_in": "r²SCAN+rVV10", "starting_structure": "an ordered model of a disordered alloy, made by putting other elements into a structure from the Materials Project or the Crystallography Open Database and relaxing it with the learned potential PET-OMat"}, "values": {"net_doping_per_cm3": [1e+18, 1e+19, 1e+20, 1e+21], "seebeck_coefficient_microvolt_per_K": {"300 K": [-306, -197, -75, null], "600 K": [-5, -222, -133, null], "900 K": [44, -60, -175, -98]}, "seebeck_coefficient_with_scattering_by_density_of_states_microvolt_per_K": {"300 K": [-73, -90, -51, null], "600 K": [115, -3, -79, null], "900 K": [70, 49, -81, -6]}, "seebeck_coefficient_by_axis_microvolt_per_K": {"best conducting": {"300 K": [-328, -188, -67, null], "600 K": [91, -248, -123, null], "900 K": [122, 12, -169, -93]}, "second": {"300 K": [-284, -191, -93, null], "600 K": [-5, -208, -154, null], "900 K": [-6, -128, -190, -97]}, "third": {"300 K": [-289, -226, -67, null], "600 K": [-122, -199, -124, null], "900 K": [-25, -77, -165, -106]}}, "conductivity_over_relaxation_time_1e18_per_ohm_m_s": {"300 K": [0.15, 1.2, 9.3, null], "600 K": [0.74, 1.2, 9.1, null], "900 K": [2.4, 2.5, 8.8, 67]}, "conductivity_over_relaxation_time_by_axis_1e18_per_ohm_m_s": {"best conducting": {"300 K": [0.22, 1.8, 12, null], "600 K": [0.82, 1.5, 11, null], "900 K": [3.1, 2.9, 10, 81]}, "second": {"300 K": [0.14, 1.1, 8.7, null], "600 K": [0.72, 1.1, 9.0, null], "900 K": [2.3, 2.5, 9.2, 73]}, "third": {"300 K": [0.1, 0.82, 7.4, null], "600 K": [0.68, 1.1, 7.1, null], "900 K": [1.9, 2.0, 6.7, 48]}}, "undoped_seebeck_coefficient_microvolt_per_K": {"300 K": 43, "600 K": 43, "900 K": 56}, "undoped_seebeck_coefficient_with_scattering_by_density_of_states_microvolt_per_K": {"300 K": 200, "600 K": 118, "900 K": 72}, "undoped_seebeck_coefficient_by_axis_microvolt_per_K": {"best conducting": {"300 K": 100, "600 K": 136, "900 K": 133}, "second": {"300 K": -131, "600 K": 56, "900 K": 11}, "third": {"300 K": 148, "600 K": -97, "900 K": -20}}, "undoped_conductivity_over_relaxation_time_1e18_per_ohm_m_s": {"300 K": 0.082, "600 K": 0.76, "900 K": 2.4}, "undoped_conductivity_over_relaxation_time_by_axis_1e18_per_ohm_m_s": {"best conducting": {"300 K": 0.096, "600 K": 0.88, "900 K": 3.1}, "second": {"300 K": 0.077, "600 K": 0.75, "900 K": 2.3}, "third": {"300 K": 0.075, "600 K": 0.65, "900 K": 1.9}}, "undoped_carriers_of_each_sign_per_cm3": {"300 K": 2.1e+17, "600 K": 2.6e+18, "900 K": 1.1e+19}, "fermi_level_above_the_conduction_band_bottom_eV": {"300 K": [-0.03, 0.04, 0.16, null], "600 K": [-0.09, -0.02, 0.14, null], "900 K": [-0.1, -0.06, 0.11, 0.49]}, "conductivity_mass_in_electron_masses": {"300 K": [0.21, 0.23, 0.3, null], "600 K": [0.27, 0.27, 0.31, null], "900 K": [0.3, 0.31, 0.33, 0.42]}, "seebeck_mass_in_electron_masses": {"300 K": [0.38, 0.44, 0.56, null], "600 K": [0.5, 0.51, 0.56, null], "900 K": [0.56, 0.57, 0.61, 1.2]}, "highest_power_factor_over_relaxation_time_1e10_W_per_m_K2_s": {"300 K": 5.9, "600 K": 27, "900 K": 64}, "doping_at_that_power_factor_per_cm3": {"300 K": 4e+19, "600 K": 9e+20, "900 K": 1e+21}, "seebeck_coefficient_at_that_power_factor_microvolt_per_K": {"300 K": -114, "600 K": -65, "900 K": -98}, "with_a_coefficient_of_at_least_100_microvolt_per_K": {"highest_power_factor_over_relaxation_time_1e10_W_per_m_K2_s": {"600 K": 16, "900 K": 55}, "doping_at_that_power_factor_per_cm3": {"600 K": 1e+20, "900 K": 8e+20}, "seebeck_coefficient_at_that_power_factor_microvolt_per_K": {"600 K": -131, "900 K": -100}}, "gap_of_these_bands_eV": 0.11}, "ground_state": {"method": "r²SCAN+rVV10", "program": "dft", "energy_above_hull_meV_per_atom": 58, "magnetic_order": "none"}, "notes_on_the_results": {"notes": ["The bands are r²SCAN's, corrected by a fit to HSE06's own levels at 82 k-points. Near the edges the fit misses a point that is left out of it by about 11 meV, on average.", "The bands have a gap of 0.11 eV, against a gap of 0.05 eV in r²SCAN with spin–orbit coupling. A narrow gap or an overlap can change much with the method, and these results with it.", "Within 0.3 eV of their bottom, the conduction bands have minima at the zone-boundary point k = (0, 0.5, 0.5) (one valley) and at a point near k = (0.46, 0, 0.4) (2 valleys, 0.04 eV higher). Here k is in the reciprocal axes of the conventional cell. Valleys with a barrier of under 15 meV between them count as one.", "If the real crystal has a gap, even HSE06 may leave it too narrow or closed, since the structure was relaxed without one, which can move the bonds that set it.", "The undoped crystal's own electrons and holes change the coefficient by 10 μV/K or more up to 10¹⁸ per cm³ at 300 K, up to 10¹⁹ at 600 K and up to 10¹⁹ at 900 K, and the second set's often at heavier doping and lower temperature too. Those values, of which some even have their sign reversed, hang on the gap, and on giving electrons and holes the same relaxation time.", "A null Seebeck coefficient at one doping is where the Fermi level would lie over 0.5 eV beyond the gap, which wasn't calculated.", "The highest power factor is sought among the dopings of 10¹⁷ to 10²¹ per cm³ that give the coefficient the carriers' own sign, and leave the Fermi level within 0.5 eV of the gap. At 600 and 900 K it is still rising at one of those limits. At 600 and 900 K its coefficient is under 100 μV/K in size, so the carriers' own conduction of heat would leave a poor thermoelectric.", "The remaining notes are on the crystal's structure and ground state.", "The ground state's bands, in r²SCAN+rVV10, touch or overlap only slightly, and that functional can close a real gap."]}, "run_times": {"this_property": ["r²SCAN single point, 2 runs (4 atoms): 5 s (90 k-points) and 8 s (350 k-points) on 4 vCPUs (AMD EPYC).", "r²SCAN single point with band energies, 5 runs (4 atoms, 216 k-points): from 6 s (bands at 20 k-points) to 15 s (bands at 339 k-points) on 4 vCPUs (AMD EPYC), summing to 42 s.", "r²SCAN single point with band energies (4 atoms, 216 k-points, bands at 2,024 k-points): 24 s on 16 vCPUs (AMD EPYC).", "r²SCAN+SOC single point with band energies, 7 runs (4 atoms, 200 k-points): from 9 s (bands at 24 k-points) to 22 s (bands at 131 k-points) on 16 vCPUs (AMD EPYC), summing to 2.1 min.", "r²SCAN+SOC single point with band energies (4 atoms, 200 k-points, bands at 9 k-points): 22 s on 4 vCPUs (AMD EPYC).", "Gaussian-process model of a hybrid's correction to the bands, 4 runs: 2 to 3 s each on 4 vCPUs, summing to 9 s.", "HSE06+SOC single point with band energies, 3 runs (4 atoms, 75 k-points, light settings): from 68 s (bands at 18 k-points) to 73 s (bands at 22 k-points) on 16 vCPUs (AMD EPYC), summing to 3.5 min.", "BoltzTraP2, band interpolation and Boltzmann transport (4 atoms, 12 bands, 630 irreducible k-points): 10 s on 4 vCPUs (Intel Xeon).", "BoltzTraP2, band interpolation and search for valleys (4 atoms, 12 bands, 630 irreducible k-points): 6 s on 4 vCPUs (Intel Xeon).", "Together these used 1.7 vCPU-hours."]}}